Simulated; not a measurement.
{"formula": "CaMg3In2", "space_group": "C2/m", "property": "electric field gradients and quadrupole couplings", "method": {"name": "r²SCAN", "program": "dft", "known_error": "In our tests on 74 crystals, 83 quadrupole couplings of various elements lay typically 10% from the measured ones, and within 25% four times in five, though small ones can be far off."}, "notes": ["The gradients are for atoms at rest. Vzz is the tensor's principal value of largest size. A coupling is the size of eQVzz/h, for the isotope's tabulated quadrupole moment Q (Stone, IAEA, INDC(NDS)-0833, 2021). A site's number counts its element's sites in the structure's order.", "Spin–orbit coupling is left out, which can move the gradients at and beside In. In our tests it moved some heavy elements' by next to nothing, and Bi's in Bi₂Se₃ by over half."], "caution": "Some of these results are doubtful; see the notes after them.", "structure": {"cell": {"a": 15.191, "b": 4.855, "c": 9.283, "beta": 118.25}, "sites": [["Ca", "4i", 0.1389, 0, 0.0219], ["Mg", "4i", 0.0557, 0, 0.3824], ["Mg", "4i", 0.2913, 0, 0.4716], ["Mg", "4i", 0.4116, 0, 0.3072], ["In", "4i", 0.218, 0, 0.7331], ["In", "4i", 0.4508, 0, 0.8239]], "relaxed_in": "r²SCAN", "starting_structure": "a calculated one from the Alexandria database"}, "values": {"sites": {"Ca": {"Vzz_1e21_V_per_m2": 0.62, "asymmetry": 0.21, "isotope": "43Ca", "quadrupole_coupling_size_MHz": 0.608, "highest_NQR_line_MHz": 0.13}, "Mg1": {"Vzz_1e21_V_per_m2": 0.53, "asymmetry": 0.48, "isotope": "25Mg", "quadrupole_coupling_size_MHz": 2.54, "highest_NQR_line_MHz": 0.732}, "Mg2": {"Vzz_1e21_V_per_m2": 0.91, "asymmetry": 0.25, "isotope": "25Mg", "quadrupole_coupling_size_MHz": 4.37, "highest_NQR_line_MHz": 1.3}, "Mg3": {"Vzz_1e21_V_per_m2": 0.64, "asymmetry": 0.82, "isotope": "25Mg", "quadrupole_coupling_size_MHz": 3.08, "highest_NQR_line_MHz": 0.84}, "In1": {"Vzz_1e21_V_per_m2": 10.2, "asymmetry": 0.31, "Vzz_axis": "towards a neighbouring In", "isotope": "115In", "quadrupole_coupling_size_MHz": 190, "highest_NQR_line_MHz": 31.5}, "In2": {"Vzz_1e21_V_per_m2": 4.42, "asymmetry": 0.96, "Vzz_axis": "at 45° to its shortest bond (to Mg)", "isotope": "115In", "quadrupole_coupling_size_MHz": 82.5, "highest_NQR_line_MHz": 12.7}}}, "ground_state": {"method": "r²SCAN", "program": "dft", "energy_above_hull_meV_per_atom": 39, "magnetic_order": "none"}, "notes_on_the_results": {"notes": ["By Löwdin's projections, In1's p orbital along the axis of Vzz holds 0.95 electrons, and the two across it 1.20 each on average; In2's p orbital along the axis of Vzz holds 0.92 electrons, and the two across it 1.07 each on average. These counts move charge from anions to cations, so they compare only between sites with like neighbours, and to about 0.03 electron. In our tests such counts followed large changes of a gradient, but not always those of about 10%.", "At Ca, Mg1, Mg2 and Mg3, a coarser mesh of k-points may change the gradient by up to a quarter, or by 0.04 × 10²¹ V/m² where it is small.", "Where the asymmetry is near 1, Vzz's sign and axis say little.", "The remaining notes are on the crystal's structure and ground state.", "Another structure of this formula, one from Alexandria in space group C2/m too but with its atoms arranged differently, lies 8 meV per atom below the crystal."]}, "run_times": {"this_property": ["r²SCAN single point with electric field gradients, 2 runs (12 atoms): 9 s (300 k-points) and 20 s (735 k-points) on 16 vCPUs (AMD EPYC).", "r²SCAN single point (12 atoms, 300 k-points): 12 s on 16 vCPUs (AMD EPYC).", "Together these used 11 vCPU-minutes."]}}